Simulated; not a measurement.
{"formula": "AuSe6Cl2", "space_group": "P-1", "property": "effective masses", "method": {"name": "r²SCAN+rVV10 without spin–orbit coupling or phonons, as the bare bands' conductivity masses, averaged over each edge's carriers at 300 K", "program": "The DFT code and BoltzTraP2 26.3.1", "known_error": "We have no test on magnets or on bands as narrow as its holes', whose masses depend strongly on the functional, and whose real carriers often hop as small polarons."}, "notes": ["A carrier's mass is the harmonic mean over directions.", "The distance to the next band is the least at one k-point, among the states within 0.1 eV of the edge.", "Spin–orbit coupling on its heavy atoms can change the masses markedly.", "The moments are held in their order, which a real crystal may have lost at 300 K. Another order, even of nearly the same energy, can halve or double a heavy mass.", "The remaining notes are on the crystal's structure and ground state.", "A non-collinear magnetic order, of which none was calculated, may be lower.", "Without a U, the gap in r²SCAN+rVV10 of a compound with moments on an open d shell can be several times too narrow.", "r²SCAN+rVV10 can choose the wrong magnetic order, or give one to a crystal that really has none."], "caution": "Some of these results are doubtful; see the notes after them.", "values": {"electron_mass_mₑ": 2.3, "electron_masses_by_direction_mₑ": {"at 18° from [1−10]": 1.2, "at 18° from the normal to the ab plane": 2.5, "at 24° from [110]": 20}, "electron_density_of_states_mass_mₑ": 4.2, "effective_density_of_conduction_states_at_300_K_per_cm3": 2.1e+20, "distance_to_the_next_conduction_band_of_its_spin_eV": 0.72, "hole_mass_mₑ": 3.5, "hole_masses_by_direction_mₑ": {"at 13° from [10−1]": 2.4, "at 16° from [1−11]": 2.5, "at 25° from [111]": 21}, "hole_density_of_states_mass_mₑ": 6.8, "effective_density_of_valence_states_at_300_K_per_cm3": 4.5e+20, "distance_to_the_next_valence_band_of_its_spin_eV": 0.39}, "structure": {"cell": {"a": 4.242, "b": 7.648, "c": 7.933, "alpha": 67.97, "beta": 84.12, "gamma": 85.08}, "sites": [["Au", "1a", 0, 0, 0], ["Se", "2i", 0.051, 0.5235, 0.7645], ["Se", "2i", 0.1824, 0.7273, 0.2808], ["Se", "2i", 0.1564, 0.2254, 0.478], ["Cl", "2i", 0.4011, 0.866, 0.8318]], "relaxed_in": "r²SCAN+rVV10", "starting_structure": "a calculated one, made by putting other elements into a structure from the Materials Project or the Crystallography Open Database and relaxing it with the learned potential PET-OMat"}, "ground_state": {"method": "r²SCAN+rVV10", "program": "dft", "energy_above_hull_meV_per_atom": 46, "magnetic_order": "antiferromagnetic"}, "notes_on_the_results": {"notes": ["The gap of these bands, 0.37 eV, is well under HSE06's, 1.04, so their edges may be other states than the real ones, or have other shapes.", "The magnetic cell is twice as large as the crystal's primitive cell. That folds the bands, so the next band can be the same one, brought from another wavevector.", "A check of the slopes at some points suggests that the interpolation makes the holes about 8% too heavy."]}, "run_times": {"this_property": ["r²SCAN+rVV10 single point with band energies, 6 runs (18 atoms, 100 k-points, spin-polarised): from 40 s (bands at 2 k-points) to 2.2 min (bands at 273 k-points) on 16 vCPUs, summing to 6.8 min.", "BoltzTraP2, band interpolation and Boltzmann transport (18 atoms, 6 bands, 605 irreducible k-points): 7 s on 4 vCPUs (AMD EPYC).", "Together these used 1.8 vCPU-hours."]}}